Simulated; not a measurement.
{"formula": "SrRhIn2Al2", "space_group": "Pmma", "property": "relaxed structure and formation energy", "method": {"name": "r²SCAN", "program": "dft", "known_error": "On alloys and other crystals with few anions or none in our tests, it missed measured formation enthalpies by 0.05 eV per atom and volumes by 1.5% on average. Its competing phases and elements may have used any of our builds. Put on one zero, their energies agreed within 0.13 meV per atom in nine of ten, but about one magnetic run in fifty ended in another state."}, "notes": ["A learned potential took the relaxation's first steps, and DFT finished it. No distortion of lower symmetry was looked for, except any that an order of spins or orbitals brings, so the crystal may be unstable against one.", "The hull is built from a list of measured and predicted phases of these elements, in the same method. Most of those were relaxed by a learned potential and then loosely by DFT, which in a few left the potential's cell as it was.", "In our tests the cohesive energies of 22 transition metals missed by 0.4 eV per atom on average, and a compound carries its elements' errors in proportion.", "The states at the Fermi level are averaged over about 0.1 eV.", "A label such as Al1 counts that element's sites, in the structure's order.", "The formation energy is relative to fcc Sr (ferromagnetic in r²SCAN, unlike the real metal; the moments lower that metal by about 8 meV per Sr atom), fcc Rh, tetragonal In and fcc Al.", "Our list of phases has no other structure of this formula, so none was compared."], "structure": {"cell": {"a": 8.344, "b": 4.217, "c": 7.356}, "sites": [["Sr", "2e", 0.25, 0, 0.3921], ["Rh", "2e", 0.25, 0, 0.844], ["In", "4j", 0.0541, 0.5, 0.7092], ["Al", "2a", 0, 0, 0], ["Al", "2f", 0.25, 0.5, 0.0444]], "relaxed_in": "r²SCAN", "before_relaxation": {"source": "a calculated one from the Open Quantum Materials Database", "space_group": "Pmma", "cell": {"a": 8.399, "b": 4.224, "c": 7.388}, "sites": [["Sr", "2e", 0.25, 0, 0.3899], ["Rh", "2e", 0.25, 0, 0.8429], ["In", "4j", 0.0535, 0.5, 0.7062], ["Al", "2a", 0, 0, 0], ["Al", "2f", 0.25, 0.5, 0.0454]]}}, "values": {"formation_energy_eV_per_atom": -0.633, "energy_above_hull_meV_per_atom": 117, "cohesive_energy_eV_per_atom": 3.84, "band_gap_eV": 0.0, "states_at_fermi_level_per_eV_per_atom": 0.22, "unenhanced_sommerfeld_coefficient_mJ_per_K2_per_mol_of_atoms": 0.52, "density_g_per_cm3": 6.08, "volume_Å3_per_atom": 21.57, "magnetic_order": "none", "dimensions_of_bonding": 3, "is_polar": false, "nearest_neighbours_Å": {"Rh–Al": 2.38, "Rh–In": 2.85, "Sr–Al": 3.31}, "neighbours": {"Sr": "4 Al (2 at 3.31 and 2 at 3.56 Å), 1 Rh at 3.32 Å and 8 In (4 at 3.38 and 4 at 3.54 Å)", "Rh": "4 Al (2 at 2.38 and 2 at 2.57 Å), 4 In at 2.85 Å and 1 Sr at 3.32 Å", "In": "2 Rh at 2.85 Å, 4 Al (1 at 2.96, 2 at 3.04 and 1 at 3.12 Å), 2 In at 3.21 and 3.27 Å and 4 Sr (2 at 3.38 and 2 at 3.54 Å)", "Al1": "2 Rh at 2.38 Å (180° apart), 4 Al at 2.98 Å, 4 In at 3.04 Å and 2 Sr at 3.56 Å [distorted cuboctahedron]", "Al2": "2 Rh at 2.57 Å (110° apart), 4 In (2 at 2.96 and 2 at 3.12 Å), 4 Al at 2.98 Å and 2 Sr at 3.31 Å [distorted cuboctahedron]"}, "lowest_mixture_of_other_formulas": [{"formula": "SrIn2", "space_group": "P6_3/mmc", "share_of_atoms": 0.5, "formation_energy_eV_per_atom": -0.621, "structure_is_from": "the Materials Project"}, {"formula": "Rh2Al5", "space_group": "P6_3/mmc", "share_of_atoms": 0.389, "formation_energy_eV_per_atom": -0.797, "structure_is_from": "the Materials Project"}, {"formula": "RhAl", "space_group": "Pm-3m", "share_of_atoms": 0.111, "formation_energy_eV_per_atom": -1.167, "structure_is_from": "the Materials Project"}], "energy_above_that_mixture_meV_per_atom": 117}, "notes_on_the_results": {"notes": ["No moments survive from a start with parallel spins."]}, "run_times": {"relaxation_and_ground_state": ["The learned potential PET-MAD, first guess at the structure, which DFT may not use (12 atoms): 14 s on 4 vCPUs (AMD EPYC).", "r²SCAN single point, 3 runs (12 atoms): from 10 s (32 k-points, spin-polarised) to 20 s (144 k-points, spin-polarised, light settings) on 4 vCPUs, summing to 41 s.", "r²SCAN single point (12 atoms, 360 k-points): 5 s on 16 vCPUs (AMD EPYC).", "r²SCAN relaxation, 2 runs (12 atoms): 10 s (160 k-points, 6 steps) and 11 s (360 k-points, 4 steps) on 16 vCPUs (AMD EPYC).", "r²SCAN single point with band energies (12 atoms, 168 k-points, bands at 170 k-points): 6 s on 16 vCPUs (AMD EPYC).", "Together these used 12 vCPU-minutes."]}}